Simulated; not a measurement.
{"formula": "Hf2TiNi2Pd2As4", "space_group": "Pm", "property": "plasma frequency and Fermi velocity", "method": {"name": "r²SCAN", "program": "The DFT code and BoltzTraP2 26.3.1", "known_error": "In our tests on 28 metals, its plasma frequencies missed the measured ones by 13% in the median and were mostly too high, most of all in the magnets Fe and FeSn, at 1.7 and 2.6 times the measured."}, "notes": ["BoltzTraP2 interpolated the bands from 323 irreducible k-points. The sums over the Fermi surface are at 300 K, without spin–orbit coupling. The plasma frequency is Drude's, unscreened. All electrons are taken to have one mean free path λ, which isn't calculated. Correlations that make electrons heavier are left out."], "caution": "Some of these results are doubtful; see the notes after them.", "structure": {"cell": {"a": 6.372, "b": 3.804, "c": 7.459, "beta": 91.25}, "sites": [["Hf", "1a", 0, 0, 0], ["Hf", "1b", 0.44, 0.5, 0.499], ["Ti", "1a", 0.5048, 0, 0.8641], ["Ni", "1a", 0.1145, 0, 0.6326], ["Ni", "1b", 0.8308, 0.5, 0.7393], ["Pd", "1a", 0.6054, 0, 0.2521], ["Pd", "1b", 0.3173, 0.5, 0.1244], ["As", "1a", 0.178, 0, 0.3253], ["As", "1a", 0.7377, 0, 0.5743], ["As", "1b", 0.2116, 0.5, 0.7981], ["As", "1b", 0.7162, 0.5, 0.0421]], "relaxed_in": "r²SCAN", "starting_structure": "a calculated one from the Open Quantum Materials Database"}, "values": {"plasma_frequency_eV": 1.14, "rms_fermi_velocity_1e5_m_per_s": 2.48, "resistivity_times_mean_free_path_1e-16_ohm_m2": 102, "lowest_plasma_frequency_eV": 1.02, "highest_plasma_frequency_eV": 1.28, "resistivity_times_mean_free_path_along_best_axis_1e-16_ohm_m2": 83.3, "resistivity_times_mean_free_path_along_worst_axis_1e-16_ohm_m2": 132}, "ground_state": {"method": "r²SCAN", "program": "dft", "energy_above_hull_meV_per_atom": 20, "magnetic_order": "none"}, "notes_on_the_results": {"notes": ["The plasma frequency is 1.28 eV at 12° from [101], 1.11 along b and 1.02 at 3° from [10−1], with a root mean square of 1.14. On their own k-mesh, these sums have 0.13 states per eV and atom at the Fermi level.", "The resistivity times λ is 83.3 × 10⁻¹⁶ Ω m² at 9° from [101], 101 along b and 132 along [10−1], with a harmonic mean of 102.", "In this method it has few carriers, whose number rests on a slight overlap of the bands, so these figures are only rough."]}, "run_times": {"this_property": ["r²SCAN single point with band energies, 3 runs (11 atoms, 240 k-points): from 22 s (bands at 120 k-points) to 37 s (bands at 320 k-points) on 16 vCPUs (AMD EPYC), summing to 92 s.", "BoltzTraP2, band interpolation and Boltzmann transport, 2 runs (11 atoms, 4 bands): 2 s (120 irreducible k-points) and 2 s (323 irreducible k-points) on 4 vCPUs (Intel Xeon).", "Together these used 25 vCPU-minutes."]}}